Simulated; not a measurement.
{"material": "amorphous Ge₃₉Ga₃₀Se₃₁", "family": "selector and phase-change alloys", "design": {"base": "Ge", "second": "Se", "second_percent": 31, "third": "Ga", "third_percent": 30, "fourth": null, "fourth_percent": 0}, "nominal_atomic_percent": {"Ga": 30.0, "Ge": 39.0, "Se": 31.0}, "method": "A learned potential (a NEP) cooled 6 melts of about 100 atoms (starting temperature 1200 K) at 0.7 K/ps, under 0.3 GPa, and another, PET-MAD, annealed them. r²SCAN+rVV10 then relaxed each glass's atoms and volume at 0 K. The melts were cooled under a load, which was chosen to bring six trial glasses near their measured densities. So fast a quench leaves more disorder than a real glass has, and the composition may really crystallise or unmix. The cells were relaxed in r²SCAN+rVV10 at one k-point, without spin, first by VASP and then more tightly by our DFT code, which moved a cell's atoms by up to 0.08 Å. The density, the neighbours, the spectrum and HSE06's levels are our DFT code's, of the cells as it left them. The moduli, the formation energy and any dielectric constant are VASP's, of the cells as VASP had left them. A cell counts as relaxed if no force is over 0.15 eV/Å. A learned potential proposes how the ions follow a strain or a field, and directions in which it slides are pinned. That can leave one cell's modulus a fifth too high. The moduli are Voigt's averages, an upper bound. Neighbours are counted within 0.4 Å of the sum of their covalent radii but not across four-membered rings, and their means are over the atoms. The mean bond length averages each kind of bond's median. The formation energy is from the elements' crystals and molecules, whose runs had their own cutoff and k-meshes, with no correction. The electrons' responses are plain r²SCAN's. The spectrum is our DFT code's, of independent electrons on a 2×2×2 mesh, with the empty bands raised by HSE06's shift. Tauc's line is fitted where α is 100,000 to 400,000 per cm. The index is at 1550 nm, from that spectrum alone. The index leaves out the defects' absorption, below the Tauc gap or under 0.25 eV in r²SCAN. From that cut up to the foot of the range of Tauc's fit, or to 0.2 eV above the cut if that is higher, ε₂ is capped by a curve of Tauc's form, (1 − cut/E)², which is scaled to meet the spectrum there, so that ε₂ falls to zero with no step. That shape is a choice. The index's standard error holds the cut and the cap still. A nearly gapless cell's index can be a fifth from the others'. In plain r²SCAN the mean gap of the cells is 0.43 eV at Γ, but 0.23 eV on the spectrum's mesh, so a gap at Γ can overstate a cell's band gap.", "check_against_measurements": {"summary": "Against measurements on chalcogenide films and glasses, this method's mean error, and its root-mean-square error in a change, were: density 3% low and 4% (32 cases, and 1 with no value); Young's modulus 14% low and 20% (32 cases); index 7% high and 11% (18 cases); dielectric constant κ 4% high and 24% (8 cases, and 2 with no value); Tauc gap 22% low and 29% (27 cases). Over amorphous materials of all sorts, they were 1% high and 2% for 50 bond lengths, and 1% high and 13% for 53 coordination numbers. Between like materials the Tauc gap did no better than predicting no change. There were too few cases to judge dielectric constant κ. No formation energy or thermal conductivity was compared. The check didn't have the cap on the spectrum, or our DFT code's relaxation, spectra and levels, so the errors with those are untested.", "properties": {"density": {"bar": "met", "least_change_taken_as_resolved": "10%"}, "Young's modulus": {"bar": "missed, with an error in a change of 20%, against a bar of 13% and 44% for predicting no change", "least_change_taken_as_resolved": "22%"}, "refractive index": {"bar": "missed, with an error in a change of 11%, against a bar of 3.5% and 22% for predicting no change", "least_change_taken_as_resolved": "13%"}, "mean bond length": {"bar": "missed, with an error in a change of 2.7% among films, against a bar of 2% and 22% for predicting no change", "least_change_taken_as_resolved": "4%"}, "mean coordination number": {"bar": "missed, with an error in a change of 13% (15% among films), against a bar of 10% and 69% for predicting no change", "least_change_taken_as_resolved": "17%"}}, "failed": {"Tauc gap, between like materials": "an error in a change of 29%, against a bar of 9% and 24% for predicting no change"}}, "density_g_per_cm3": {"mean": 5.074, "standard_error": 0.016, "cells": 6}, "youngs_modulus_gpa": null, "refractive_index": null, "static_dielectric_constant": {"mean": 16.972, "standard_error": 0.85, "cells": 2}, "tauc_gap_ev": {"mean": 0.874, "standard_error": 0.074, "cells": 6}, "mean_coordination": {"mean": 3.657, "standard_error": 0.013, "cells": 6}, "mean_bond_length_angstrom": {"mean": 2.472, "standard_error": 0.001, "cells": 6}, "formation_energy_ev_per_atom": {"mean": -0.203, "standard_error": 0.005, "cells": 6}, "reuss_lower_bound_on_youngs_modulus_gpa": null, "neighbours": {"Ga": {"Ga": {"number": 0.267, "median_distance_angstrom": 2.438}, "Ge": {"number": 1.439, "median_distance_angstrom": 2.457}, "Se": {"number": 2.267, "median_distance_angstrom": 2.483}}, "Ge": {"Ga": {"number": 1.107, "median_distance_angstrom": 2.457}, "Ge": {"number": 2.239, "median_distance_angstrom": 2.472}, "Se": {"number": 0.615, "median_distance_angstrom": 2.478}}, "Se": {"Ga": {"number": 2.194, "median_distance_angstrom": 2.483}, "Ge": {"number": 0.774, "median_distance_angstrom": 2.478}}}, "spectrum": {"note": "Near and below the gap it includes the defect states that so fast a quench leaves. There one cell's transition can dominate, and so coarse a mesh can exaggerate it. Points that those lowest transitions dominate are left out.", "photon_energy_ev": [0.9, 1.4, 1.9, 2.4, 2.9, 3.4, 3.9], "epsilon_2": [2.919, 4.265, 7.338, 9.783, 12.249, 13.038, 13.631]}, "each_cells_hse06_gap_between_levels_at_gamma_ev": [0.562, 0.801, 0.468, 1.084, 0.551, 0.509], "hse06_shift_of_the_spectrum_ev": 0.32, "each_cells_refractive_index": [3.591, 3.603, null, 3.713, 3.776, 3.645], "notes_on_the_results": {"why_null": "Values of refractive_index and each_cells_refractive_index that aren't known to be sound are left out. Values of youngs_modulus_gpa and reuss_lower_bound_on_youngs_modulus_gpa that aren't known to be sound are left out.", "remarks": ["Cell 1 gave no response to a field. As VASP had left it, its gap in r²SCAN is under 0.25 eV on the spectrum's finer mesh, which is too narrow for a finite field, and its response is left out.", "Cell 3 gave no response to a field. As VASP had left it, its gap in r²SCAN is under 0.25 eV on the spectrum's finer mesh, which is too narrow for a finite field, and its response is left out.", "HSE06's highest filled and lowest empty levels at Γ may be a defect's.", "HSE06's shift is how much further apart it puts the six levels on each side of the gap, on average, than r²SCAN does.", "Tauc's line is fitted to the cells' mean r²SCAN spectrum of independent electrons, raised by HSE06's shift, where α is 100,000 to 400,000 cm⁻¹.", "The cells that have a spectrum have a mean density of 5.074 g/cm³."]}, "run_times": ["melt and quench on a learned NEP in LAMMPS, and an anneal on PET-MAD-S 1.6, 6 runs (100 atoms): 804 to 1,314 s each on 4 vCPUs (AMD EPYC, Intel Xeon).", "r²SCAN+rVV10 relaxation in our DFT code, 6 runs (100 atoms): 60 to 101 s each on 8 vCPUs (AMD EPYC).", "r²SCAN optical spectrum and HSE06 levels in our DFT code, 6 runs (100 atoms): 109 to 153 s each on 16 vCPUs (AMD EPYC)."]}